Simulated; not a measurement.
{"formula": "Sr2Pt4In3Ge", "space_group": "P-4m2", "property": "plasma frequency and Fermi velocity", "method": {"name": "r²SCAN", "program": "The DFT code and BoltzTraP2 26.3.1", "known_error": "In our tests on 28 metals, its plasma frequencies missed the measured ones by 13% in the median and were mostly too high, most of all in the magnets Fe and FeSn, at 1.7 and 2.6 times the measured."}, "notes": ["BoltzTraP2 interpolated the bands from 234 irreducible k-points. The sums over the Fermi surface are at 300 K, without spin–orbit coupling. The plasma frequency is Drude's, unscreened. All electrons are taken to have one mean free path λ, which isn't calculated. Correlations that make electrons heavier are left out."], "values": {"plasma_frequency_eV": 4.26, "rms_fermi_velocity_1e5_m_per_s": 6.18, "resistivity_times_mean_free_path_1e-16_ohm_m2": 17.4, "lowest_plasma_frequency_eV": 2.76, "highest_plasma_frequency_eV": 4.84, "resistivity_times_mean_free_path_along_best_axis_1e-16_ohm_m2": 13.7, "resistivity_times_mean_free_path_along_worst_axis_1e-16_ohm_m2": 39.1}, "structure": {"cell": {"a": 4.715, "c": 10.177}, "sites": [["Sr", "2g", 0, 0.5, 0.2431], ["Pt", "1a", 0, 0, 0], ["Pt", "1b", 0.5, 0.5, 0], ["Pt", "2g", 0, 0.5, 0.6132], ["In", "1c", 0.5, 0.5, 0.5], ["In", "2g", 0, 0.5, 0.8739], ["Ge", "1d", 0, 0, 0.5]], "relaxed_in": "r²SCAN", "starting_structure": "a calculated one from the Alexandria database"}, "ground_state": {"method": "r²SCAN", "program": "dft", "energy_above_hull_meV_per_atom": 67, "magnetic_order": "none"}, "notes_on_the_results": {"notes": ["The plasma frequency is 4.84 eV in the ab plane and 2.76 along c, with a root mean square of 4.26. On their own k-mesh, these sums have 0.41 states per eV and atom at the Fermi level.", "The resistivity times λ is 13.7 × 10⁻¹⁶ Ω m² in the ab plane and 39.1 along c, with a harmonic mean of 17.4."]}, "run_times": {"this_property": ["r²SCAN single point with band energies (10 atoms, 196 k-points, bands at 42 k-points): 31 s on 4 vCPUs (AMD EPYC).", "r²SCAN single point with band energies, 4 runs (10 atoms, 196 k-points): from 14 s (bands at 105 k-points) to 38 s (bands at 320 k-points) on 16 vCPUs (AMD EPYC), summing to 1.8 min.", "BoltzTraP2, band interpolation and Boltzmann transport, 3 runs (10 atoms, 8 bands): from 4 s (234 irreducible k-points) to 5 s (105 irreducible k-points) on 4 vCPUs (AMD EPYC), summing to 14 s.", "Together these used 31 vCPU-minutes."]}}